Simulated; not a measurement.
{"formula": "BaLa2Mg3", "space_group": "P4/mmm", "property": "orbital make-up of the electronic states", "method": {"name": "r²SCAN, with Löwdin's projections of the states", "program": "our DFT code", "known_error": "In our tests on 61 crystals, our DFT code and VASP agreed within 0.05 eV on a centre and 1 point on a share nine times in ten, but another choice of orbitals often changes a share by 10 to 60% of itself, and typically moves a centre by 0.1 eV, or by 0.3 for an early metal's d and 0.7 for a metal's p."}, "notes": ["Our DFT code projects the states on free atoms' orbitals, made orthogonal by Löwdin's method, and our own script averages over energy, so counts and shares are approximate.", "A shell's centre is the mean energy of the middle 80% of its filled states, over all its element's atoms, and its marks are the means around their 10% and 90% points. Its count includes its share of the bonds, so a formally empty shell has one too.", "Energies are from the Fermi level, and states are counted down to −12 eV, or −17 for Ba 5p and La 5d. A shell may have gaps between its marks, so its centre is a mean and needn't be a level. Weight in a distant band can pull a mark far out, and the centre too.", "Densities of states are of both spins, and are converged to about 5%, except beside narrow peaks and in dips. Those at the Fermi level are averaged over about 0.1 eV, so beside a steep edge they take in its tail.", "The rest of the states lies in shells that aren't named, such as most elements' outer s, or in no orbital, as between the atoms. Most metals' empty p shells aren't projected on, so their neighbours' counts and shares take in part of that weight.", "The empty d shell of Ba is projected on for the shares, and not for the counts.", "The d shells of Ba and La are wide enough to take in part of the neighbours' states, so their weight in the filled states and at the Fermi level can be too high.", "The f shell of La is empty in the free atom, so its count is mixed in from other states, and its weight in the filled states and at the Fermi level depends much on the projection.", "These states are calculated without spin–orbit coupling, which would split Ba 5p."], "values": {"filled_shells": {"Ba 5p": {"electrons_per_atom": 6.0, "centre_eV": -14.21, "lower_mark_eV": -14.5, "upper_mark_eV": -14.0}, "La 5d": {"electrons_per_atom": 2.8, "centre_eV": -1.09, "lower_mark_eV": -2.7, "upper_mark_eV": -0.2}, "La 4f": {"electrons_per_atom": 0.1, "centre_eV": -0.58, "lower_mark_eV": -1.7, "upper_mark_eV": -0.1}}, "states_at_the_fermi_level_per_eV_per_atom": 0.93, "mean_states_per_eV_per_atom_in_ranges_from_the_fermi_level": {"−1.5 to 0 eV": 0.85, "−0.3 to 0 eV": 0.8, "0 to 0.3 eV": 1.1, "0 to 1.5 eV": 1.1}, "shares_at_the_fermi_level_percent": {"La 5d": 50, "Ba 5d": 24, "La 4f": 4, "the rest": 22}, "states_at_the_fermi_level_per_eV_per_atom_of_its_element": {"Ba 5d": 1.35, "La 5d": 1.38, "La 4f": 0.12}}, "structure": {"cell": {"a": 4.07, "c": 12.544}, "sites": [["Ba", "1a", 0, 0, 0], ["La", "2g", 0, 0, 0.3491], ["Mg", "1d", 0.5, 0.5, 0.5], ["Mg", "2h", 0.5, 0.5, 0.1957]], "relaxed_in": "r²SCAN", "starting_structure": "a calculated one from the Alexandria database"}, "ground_state": {"method": "r²SCAN", "program": "our DFT code", "energy_above_hull_meV_per_atom": 29, "magnetic_order": "none"}, "notes_on_the_results": {"notes": ["Within 1.5 eV of the Fermi level the density of states, per eV and atom and averaged over about 0.1 eV, is highest (2.04) at the upper end of that range. Within 1.5 eV of the Fermi level it is lowest (0.21) at the lower end of that range."]}, "run_times": {"this_property": ["Our DFT code, r²SCAN single point with density of states, 2 runs (6 atoms, 243 k-points, 1,536-point k-mesh for the density of states): 45 to 47 s each on 4 vCPUs (AMD EPYC).", "Of these, the runs added for the analysis of the shells (methods run: r²SCAN) used 3.0 vCPU-minutes.", "Of these, the runs added for the analysis of the Fermi level (methods run: r²SCAN) used 3.1 vCPU-minutes.", "A calculation may also rest on runs that weren't added for it."]}}